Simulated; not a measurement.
{"formula": "Sb2S3", "space_group": "Pnma", "property": "Mössbauer parameters", "of": {"nucleus": "121Sb"}, "method": {"name": "r²SCAN+rVV10", "program": "our DFT code", "known_error": "In our tests its isomer shifts missed 16 measured ones by 0.5 mm/s on average, and its quadrupole couplings missed 83 measured ones of various elements, three of them Sb's, by 10% in the median."}, "notes": ["The parameters are for atoms at rest. The coupling is eQVzz, for a tabulated quadrupole moment Q of −543 mb (Stone, IAEA, INDC(NDS)-0833, 2021). A site's number counts its element's sites in the structure's order.", "The isomer shift is against InSb, from the density at the nucleus by a straight line that is fitted to measured shifts. In our tests that line put InSb itself at +0.47 mm/s, and not at zero. How well it ranks similar crystals hasn't been tested.", "Spin–orbit coupling is left out, which can move the gradients at and beside Sb. In our tests it moved some heavy elements' by next to nothing, and Bi's in Bi₂Se₃ by over half.", "The remaining notes are on the crystal's structure and ground state.", "The gap in r²SCAN+rVV10 is typically 20 to 30% too narrow, by our tests."], "caution": "The crystal's structure or ground state is in some doubt; see the notes after the results.", "structure": {"cell": {"a": 11.479, "b": 3.842, "c": 11.214}, "sites": [["Sb", "4c", 0.0289, 0.25, 0.1732], ["Sb", "4c", 0.3526, 0.25, 0.965], ["S", "4c", 0.0496, 0.25, 0.6223], ["S", "4c", 0.2046, 0.25, 0.3091], ["S", "4c", 0.376, 0.25, 0.5608]], "relaxed_in": "r²SCAN+rVV10", "starting_structure": "a measured one from the Crystallography Open Database"}, "values": {"sites": {"Sb1": {"isomer_shift_mm_per_s": -5.98, "quadrupole_coupling_mm_per_s": 7.69, "Vzz_1e21_V_per_m2": -17.5, "asymmetry": 0.36, "Vzz_axis": "at 44° to its shortest bond (to S)"}, "Sb2": {"isomer_shift_mm_per_s": -6.37, "quadrupole_coupling_mm_per_s": 9.14, "Vzz_1e21_V_per_m2": -20.9, "asymmetry": 0.04, "Vzz_axis": "at 12° to its shortest bond (to S)"}}, "mean_isomer_shift_mm_per_s": -6.17}, "ground_state": {"method": "r²SCAN+rVV10", "program": "our DFT code", "energy_above_hull_meV_per_atom": 0, "magnetic_order": "none"}, "notes_on_the_results": {"notes": ["By Löwdin's projections, Sb1's valence shell holds 1.87 s and 2.37 p electrons, of which the p orbital along the axis of Vzz holds 0.89 electrons, and the two across it 0.74 each on average; Sb2's valence shell holds 1.87 s and 2.36 p electrons, of which the p orbital along the axis of Vzz holds 0.87 electrons, and the two across it 0.74 each on average. These counts move charge from anions to cations, so they compare only between sites with like neighbours, and to about 0.03 electron. So small an imbalance says little about the gradient. In a few test crystals an s electron was worth about −19 mm/s of shift, and a p electron +1.", "The remaining notes are on the crystal's structure and ground state.", "Only estimates put some other structures of this formula higher, so one may still be lower. They rest partly on a stored DFT result in ABINIT's r²SCAN, shifted by a fit to the scale of our DFT code's r²SCAN+rVV10, and partly on a structure that a learned potential relaxed, and DFT didn't."]}, "run_times": {"this_property": ["Our DFT code, r²SCAN+rVV10 single point with electric field gradients (20 atoms, 90 k-points): 12 s on 16 vCPUs (AMD EPYC).", "Our DFT code, r²SCAN+rVV10 single point (20 atoms, 90 k-points): 14 s on 16 vCPUs (AMD EPYC).", "Together these used 6.9 vCPU-minutes."]}}